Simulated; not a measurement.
{"formula": "Mg2PtCu3", "space_group": "R-3m", "property": "relaxed structure and formation energy", "method": {"name": "r²SCAN", "program": "dft", "known_error": "On alloys and other crystals with few anions or none in our tests, it missed measured formation enthalpies by 0.05 eV per atom and volumes by 1.5% on average. Its competing phases and elements may have used any of our builds. Put on one zero, their energies agreed within 0.13 meV per atom in nine of ten, but about one magnetic run in fifty ended in another state."}, "notes": ["A learned potential took the relaxation's first steps, and DFT finished it. No distortion of lower symmetry was looked for, except any that an order of spins or orbitals brings, so the crystal may be unstable against one.", "The values with spin–orbit coupling rest on a further run, with no atom moved. All the others leave it out.", "The hull is built from a list of measured and predicted phases of these elements, in the same method. Most of those were relaxed by a learned potential and then loosely by DFT, which in a few left the potential's cell as it was.", "In our tests the cohesive energies of 22 transition metals missed by 0.4 eV per atom on average, and a compound carries its elements' errors in proportion.", "The states at the Fermi level are averaged over about 0.1 eV.", "The formation energy is relative to hcp Mg, fcc Pt and fcc Cu.", "Our list of phases has no other structure of this formula, so none was compared."], "values": {"formation_energy_eV_per_atom": -0.379, "energy_above_hull_meV_per_atom": 0, "cohesive_energy_eV_per_atom": 3.84, "band_gap_eV": 0.0, "states_at_fermi_level_per_eV_per_atom": 0.26, "unenhanced_sommerfeld_coefficient_mJ_per_K2_per_mol_of_atoms": 0.61, "density_g_per_cm3": 8.2, "volume_Å3_per_atom": 14.65, "magnetic_order": "none", "formation_energy_with_spin_orbit_eV_per_atom": -0.374, "band_gap_with_spin_orbit_eV": 0.0, "states_at_fermi_level_with_spin_orbit_per_eV_per_atom": 0.25, "dimensions_of_bonding": 3, "is_polar": false, "nearest_neighbours_Å": {"Cu–Cu": 2.43, "Pt–Cu": 2.57, "Mg–Pt": 2.85}, "neighbours": {"Mg": "3 Pt at 2.85 Å, 9 Cu (6 at 2.93 and 3 at 3.02 Å) and 4 Mg (3 at 2.99 and 1 at 3.27 Å)", "Pt": "6 Cu at 2.57 Å and 6 Mg at 2.85 Å [icosahedron]", "Cu": "4 Cu at 2.43 Å, 2 Pt at 2.57 Å and 6 Mg (4 at 2.93 and 2 at 3.02 Å) [icosahedron]"}, "lowest_mixture_of_other_formulas": [{"formula": "Mg3Pt2", "space_group": "C2/c", "share_of_atoms": 0.417, "formation_energy_eV_per_atom": -0.82, "structure_is_from": "our own calculations"}, {"formula": "Cu", "share_of_atoms": 0.333}, {"formula": "MgCu2", "space_group": "Fd-3m", "share_of_atoms": 0.25, "formation_energy_eV_per_atom": -0.126, "structure_is_from": "the Materials Project"}], "energy_above_that_mixture_meV_per_atom": -6}, "structure": {"cell": {"a": 4.854, "c": 12.926}, "sites": [["Mg", "6c", 0, 0, 0.3736], ["Pt", "3a", 0, 0, 0], ["Cu", "9d", 0.5, 0, 0.5]], "relaxed_in": "r²SCAN", "before_relaxation": {"source": "a guess, made by putting other elements into another crystal's structure, and relaxing or resizing it with learned potentials", "space_group": "R-3m", "cell": {"a": 4.848, "c": 12.91}, "sites": [["Mg", "6c", 0, 0, 0.3743], ["Pt", "3a", 0, 0, 0], ["Cu", "9d", 0.5, 0, 0.5]]}}, "notes_on_the_results": {"notes": ["The relaxed crystal is itself among the listed phases, one built by analogy with a form of Mg₂IrCu₃.", "No lower state came from starting with parallel spins."]}, "run_times": {"relaxation_and_ground_state": ["The learned potential PET-MAD, first guess at the structure, which DFT may not use (6 atoms): 12 s on 4 vCPUs (Intel Xeon).", "r²SCAN single point, 5 runs (6 atoms): from 6 s (432 k-points, light settings) to 11 s (1,024 k-points) on 4 vCPUs (AMD EPYC), summing to 42 s.", "r²SCAN relaxation (6 atoms, 448 k-points, 5 steps): 10 s on 4 vCPUs (AMD EPYC).", "r²SCAN single point with band energies (6 atoms, 8×8×8 k-mesh, bands at 278 k-points): 13 s on 4 vCPUs (AMD EPYC).", "r²SCAN single point with density of states (6 atoms, 6×6×6 k-mesh, 12×12×12 k-mesh for the density of states): 13 s on 4 vCPUs (AMD EPYC).", "r²SCAN+SOC single point with density of states (6 atoms, 6×6×6 k-mesh, 12×12×12 k-mesh for the density of states): 14 s on 16 vCPUs (AMD EPYC).", "Together these used 9.7 vCPU-minutes."]}}